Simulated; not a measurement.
{"formula": "ZrCr3", "space_group": "R-3m", "property": "orbital make-up of the electronic states", "method": {"name": "r²SCAN, with Löwdin's projections of the states", "program": "our DFT code", "known_error": "In our tests on 61 crystals, our DFT code and VASP agreed within 0.05 eV on a centre and 1 point on a share nine times in ten, but another choice of orbitals often changes a share by 10 to 60% of itself, and typically moves a centre by 0.1 eV, or by 0.3 for an early metal's d and 0.7 for a metal's p."}, "notes": ["Our DFT code projects the states on free atoms' orbitals, made orthogonal by Löwdin's method, and our own script averages over energy, so counts and shares are approximate.", "A shell's centre is the mean energy of the middle 80% of its filled states, over all its element's atoms, and its marks are the means around their 10% and 90% points. Its count includes its share of the bonds, so a formally empty shell has one too.", "Energies are from the Fermi level, and states are counted down to −17 eV. A shell may have gaps between its marks, so its centre is a mean and needn't be a level. Weight in a distant band can pull a mark far out, and the centre too.", "Densities of states are of both spins, and are converged to about 5%, except beside narrow peaks and in dips. Those at the Fermi level are averaged over about 0.1 eV, so beside a steep edge they take in its tail.", "The rest of the states lies in shells that aren't named, such as most elements' outer s, or in no orbital, as between the atoms. Most metals' empty p shells aren't projected on, so their neighbours' counts and shares take in part of that weight.", "The remaining notes are on the crystal's structure and ground state.", "r²SCAN puts the magnetic metals Cr, Fe and Co too low in energy beside many of their compounds, so one that has been made can seem unstable, most of all where that element is among its competing phases.", "r²SCAN can give a metal moments that are too large, or that the real one lacks, and can choose the wrong order.", "r²SCAN's large moments on Cr made several metals' volumes over 5% too large in our tests."], "caution": "The crystal's structure or ground state is in some doubt; see the notes after the results.", "structure": {"cell": {"a": 5.442, "c": 22.876}, "sites": [["Zr", "3a", 0, 0, 0], ["Zr", "6c", 0, 0, 0.1424], ["Cr", "3b", 0, 0, 0.5], ["Cr", "6c", 0, 0, 0.3337], ["Cr", "18h", 0.1678, 0.8322, 0.4152]], "relaxed_in": "r²SCAN", "starting_structure": "a guess, made by putting other elements into a known structure and scaling its cell"}, "values": {"filled_shells": {"Zr 4d": {"electrons_per_atom": 3.0, "centre_eV": -1.63, "lower_mark_eV": -3.5, "upper_mark_eV": -0.4}, "Cr 3d": {"electrons_per_atom": 5.1, "centre_eV": -2.04, "lower_mark_eV": -3.3, "upper_mark_eV": -0.7}}, "states_at_the_fermi_level_per_eV_per_atom": 0.54, "mean_states_per_eV_per_atom_in_ranges_from_the_fermi_level": {"−1.5 to 0 eV": 1.13, "−0.3 to 0 eV": 0.57, "0 to 0.3 eV": 0.67, "0 to 1.5 eV": 0.91}, "shares_at_the_fermi_level_percent": {"Cr 3d": 56, "Zr 4d": 28, "the rest": 17}, "states_at_the_fermi_level_per_eV_per_atom_of_its_element": {"Zr 4d": 0.6, "Cr 3d": 0.4}}, "ground_state": {"method": "r²SCAN", "program": "our DFT code", "energy_above_hull_meV_per_atom": 230, "magnetic_order": "ferrimagnetic"}, "notes_on_the_results": {"notes": ["Within 1.5 eV of the Fermi level the density of states, per eV and atom and averaged over about 0.1 eV, is highest (1.61) at −0.90 eV. Within 1.5 eV of the Fermi level it is lowest (0.50) at −0.10 eV.", "The remaining notes are on the crystal's structure and ground state.", "The crystal's relaxation moved far from the starting structure."]}, "run_times": {"this_property": ["Our DFT code, r²SCAN single point with density of states (12 atoms, 8×8×8 k-mesh, 14×14×14 k-mesh for the density of states, spin-polarised): 76 s on 16 vCPUs (AMD EPYC)."]}}